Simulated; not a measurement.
{"formula": "BaScSe2", "space_group": "R-3m", "property": "orbital make-up of the electronic states", "method": {"name": "r²SCAN+rVV10, with Löwdin's projections of the states", "program": "our DFT code", "known_error": "In our tests on 61 crystals, our DFT code and VASP agreed within 0.05 eV on a centre and 1 point on a share nine times in ten, but another choice of orbitals often changes a share by 10 to 60% of itself, and typically moves a centre by 0.1 eV, or by 0.3 for an early metal's d and 0.7 for a metal's p."}, "notes": ["Our DFT code projects the states on free atoms' orbitals, made orthogonal by Löwdin's method, and our own script averages over energy, so counts and shares are approximate.", "A shell's centre is the mean energy of the middle 80% of its filled states, over all its element's atoms, and its marks are the means around their 10% and 90% points. Its count includes its share of the bonds, so a formally empty shell has one too.", "Energies are from the Fermi level, and states are counted down to −17 eV. A shell may have gaps between its marks, so its centre is a mean and needn't be a level. Weight in a distant band can pull a mark far out, and the centre too.", "Densities of states are of both spins, and are converged to about 5%, except beside narrow peaks and in dips. Those at the Fermi level are averaged over about 0.1 eV, so beside a steep edge they take in its tail.", "The rest of the states lies in shells that aren't named, such as most elements' outer s, or in no orbital, as between the atoms. Most metals' empty p shells aren't projected on, so their neighbours' counts and shares take in part of that weight.", "The empty d shell of Ba is projected on for the shares, and not for the counts.", "The d shells of Ba and Sc are wide enough to take in part of the neighbours' states, so their weight in the filled states and at the Fermi level can be too high.", "These states are calculated without spin–orbit coupling, which would split Ba 5p and Se 4p."], "values": {"filled_shells": {"Ba 5p": {"electrons_per_atom": 6.0, "centre_eV": -14.43, "lower_mark_eV": -15.5, "upper_mark_eV": -13.4}, "Sc 3d": {"electrons_per_atom": 1.8, "centre_eV": null, "lower_mark_eV": null, "upper_mark_eV": -0.2}, "Se 4p": {"electrons_per_atom": 5.0, "centre_eV": -4.32, "lower_mark_eV": -5.6, "upper_mark_eV": -3.3}}, "states_at_the_fermi_level_per_eV_per_atom": 0.5, "mean_states_per_eV_per_atom_in_ranges_from_the_fermi_level": {"−1.5 to 0 eV": 0.17, "−0.3 to 0 eV": 0.4, "0 to 0.3 eV": 0.56, "0 to 1.5 eV": 1.07}, "shares_at_the_fermi_level_percent": {"Sc 3d": 60, "Ba 5d": 28, "Se 4p": 6, "the rest": 6}, "states_at_the_fermi_level_per_eV_per_atom_of_its_element": {"Ba 5d": 0.56, "Sc 3d": 1.19, "Se 4p": 0.056}}, "structure": {"cell": {"a": 4.111, "c": 21.661}, "sites": [["Ba", "3a", 0, 0, 0], ["Sc", "3b", 0, 0, 0.5], ["Se", "6c", 0, 0, 0.2337]], "relaxed_in": "r²SCAN+rVV10", "starting_structure": "a calculated one from the Alexandria database"}, "ground_state": {"method": "r²SCAN+rVV10", "program": "our DFT code", "energy_above_hull_meV_per_atom": 83, "magnetic_order": "none"}, "notes_on_the_results": {"notes": ["Part of Sc 3d lies far down, among the s bands, which pull its lower mark down to −8.6 eV, and can pull its centre too, which comes out at −3.24 eV, so neither is given as a value.", "Within 1.5 eV of the Fermi level the density of states, per eV and atom and averaged over about 0.1 eV, is highest (2.82) at +1.20 eV. It stays above half of that from +1.02 to +1.38 eV. Unaveraged, it is under 0.002, as in a gap or a very light band, from about −2.67 to −1.12 eV."]}, "run_times": {"this_property": ["Our DFT code, r²SCAN+rVV10 single point with density of states, 2 runs (4 atoms, 10×10×10 k-mesh, 19×19×19 k-mesh for the density of states): 10 to 25 s each on 16 vCPUs.", "Of these, the runs added for the analysis of the shells (methods run: r²SCAN+rVV10) used 2.7 vCPU-minutes.", "Of these, the runs added for the analysis of the Fermi level (methods run: r²SCAN+rVV10) used 6.7 vCPU-minutes.", "A calculation may also rest on runs that weren't added for it."]}}